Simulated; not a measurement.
{"formula": "CaMg2Al", "space_group": "Cmcm", "property": "relaxed structure and formation energy", "method": {"name": "r²SCAN", "program": "dft", "known_error": "On alloys and other crystals with few anions or none in our tests, it missed measured formation enthalpies by 0.05 eV per atom and volumes by 1.5% on average. Its competing phases and elements may have used any of our builds. Put on one zero, their energies agreed within 0.13 meV per atom in nine of ten, but about one magnetic run in fifty ended in another state."}, "notes": ["A learned potential took the relaxation's first steps, and DFT finished it. No distortion of lower symmetry was looked for, except any that an order of spins or orbitals brings, so the crystal may be unstable against one.", "The hull is built from a list of measured and predicted phases of these elements, in the same method. Most of those were relaxed by a learned potential and then loosely by DFT, which in a few left the potential's cell as it was.", "The states at the Fermi level are averaged over about 0.1 eV.", "The formation energy is relative to fcc Ca, hcp Mg and fcc Al.", "Our list of phases has no other structure of this formula, so none was compared."], "values": {"formation_energy_eV_per_atom": -0.144, "energy_above_hull_meV_per_atom": 41, "cohesive_energy_eV_per_atom": 2.42, "band_gap_eV": 0.0, "states_at_fermi_level_per_eV_per_atom": 0.45, "unenhanced_sommerfeld_coefficient_mJ_per_K2_per_mol_of_atoms": 1.06, "density_g_per_cm3": 1.9, "volume_Å3_per_atom": 25.21, "magnetic_order": "none", "dimensions_of_bonding": 3, "is_polar": false, "nearest_neighbours_Å": {"Mg–Al": 2.89, "Ca–Al": 3.2}, "neighbours": {"Ca": "3 Al (1 at 3.20 and 2 at 3.30 Å) and 10 Mg (4 at 3.42, 2 at 3.54 and 4 at 3.64 Å)", "Mg": "3 Al at 2.89 Å, 4 Mg (1 at 3.05, 1 at 3.26 and 2 at 3.46 Å) and 5 Ca (2 at 3.42, 1 at 3.54 and 2 at 3.64 Å)", "Al": "6 Mg at 2.89 Å and 3 Ca (1 at 3.20 and 2 at 3.30 Å)"}, "lowest_mixture_of_other_formulas": [{"formula": "CaAl2", "space_group": "Fd-3m", "share_of_atoms": 0.375, "formation_energy_eV_per_atom": -0.363, "structure_is_from": "the Materials Project"}, {"formula": "CaMg2", "space_group": "P6_3/mmc", "share_of_atoms": 0.375, "formation_energy_eV_per_atom": -0.131, "structure_is_from": "the Materials Project"}, {"formula": "Mg", "share_of_atoms": 0.25}], "energy_above_that_mixture_meV_per_atom": 41}, "structure": {"cell": {"a": 4.611, "b": 11.119, "c": 7.866}, "sites": [["Ca", "4c", 0, 0.0716, 0.25], ["Mg", "8f", 0, 0.3589, 0.0564], ["Al", "4c", 0, 0.7838, 0.25]], "relaxed_in": "r²SCAN", "before_relaxation": {"source": "a calculated one from the Alexandria database", "space_group": "Cmcm", "cell": {"a": 4.641, "b": 11.128, "c": 7.837}, "sites": [["Ca", "4c", 0, 0.0728, 0.25], ["Mg", "8f", 0, 0.3607, 0.0559], ["Al", "4c", 0, 0.7854, 0.25]]}}, "notes_on_the_results": {"notes": ["The relaxed crystal is itself among the listed phases, one from Alexandria.", "No lower state came from starting with parallel or opposed spins."]}, "run_times": {"relaxation_and_ground_state": ["The learned potential PET-MAD, first guess at the structure, which DFT may not use (8 atoms): 11 s on 4 vCPUs (Intel Xeon).", "r²SCAN single point, 6 runs (8 atoms): from 9 s (192 k-points, light settings) to 23 s (192 k-points, spin-polarised, light settings) on 4 vCPUs (AMD EPYC), summing to 94 s.", "r²SCAN single point, 4 runs (16 atoms, 96 k-points, spin-polarised, light settings): 8 to 9 s each on 16 vCPUs (AMD EPYC), summing to 35 s.", "r²SCAN relaxation, 2 runs (8 atoms): 10 s (240 k-points, 6 steps) and 11 s (480 k-points, 5 steps) on 16 vCPUs (AMD EPYC).", "r²SCAN single point with band energies (8 atoms, 240 k-points, bands at 172 k-points): 8 s on 16 vCPUs (AMD EPYC).", "Together these used 24 vCPU-minutes."]}}